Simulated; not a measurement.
{"material": "A free film of polar orthorhombic (Pca2₁) HfO2 with (101) faces, 8 layers of cations thick, at its crystal's own lattice, with 2 × (OH⁻ added on the polarisation's positive face and H⁺ added on its negative one) in the cell", "series": ["A free film of polar orthorhombic (Pca2₁) HfO2 with (101) faces, 8 layers of cations thick, at its crystal's own lattice. What changes is what cancels the polarisation's bound charge.", "A free film of polar orthorhombic (Pca2₁) HfO2 with (101) faces, 8 layers of cations thick, at its crystal's own lattice, with n × (OH⁻ added on the polarisation's positive face and H⁺ added on its negative one) in the cell. What changes is the number n.", "A free film of a compound in the phase polar orthorhombic (Pca2₁) with (101) faces, 8 layers of cations thick, at its crystal's own lattice, with 2 × (OH⁻ added on the polarisation's positive face and H⁺ added on its negative one) in the cell. What changes is the compound."], "method": "Plane-wave PAW DFT in VASP 6.6.1, with static nuclei and a 600 eV cutoff, on a neutral periodic film of Hf16O34H4 with 14 Å of vacuum and a dipole correction. It was cut from the crystal's r²SCAN+rVV10 structure (indexed on a cell of 5.225, 5.015 and 5.038 Å at 90.0°, 90.0° and 90.0°), with a face of 5.015 × 7.258 Å at 90.0°. Energies are on a 2×1 k-mesh that is shifted off Γ. Levels are on a 2×2 one with Γ, which can miss a band's edge, and so are HSE06's energies, as differences from r²SCAN+rVV10's. One-shot HSE06 is HSE06's energy and levels on r²SCAN+rVV10's orbitals, without self-consistency. There is no vibrational energy, substrate or electrode. The learned potential PET-MAD, with an electrostatic term of ours, relaxed 882 arrangements of a face on 1 cut of the crystal, with the inside held, and then 46 whole films. It also relaxed 5 starts made from the forms that like films take at another thickness or strain, in a smaller cell or in a like compound. With steps from PET-MAD, r²SCAN+rVV10 relaxed 6 structures, and this is the lowest. The others ended +0.19, +0.20, +0.25, +0.46 and +0.65 eV from it. No larger cell was searched, and no other phase unless this film or a like one fell into it. Every atom was free, with no symmetry. The other functionals' values are single points on that structure and on its crystal's. By our own marks, a film keeps its phase if at most a twentieth of its middle layers' bonds break, as few are new, and as vectors they lie within 0.35 Å of the crystal's on average. A bond that moves by over 1.2 Å counts as broken. Though it passes these marks, we count 1 of its relaxed structures as having left the phase, since the symmetry, within 0.2 Å and apart from any hydrogen, forbids a polarisation along the crystal's. Though they pass these marks, we count 4 of its relaxed structures as having left the phase, since the middle's polar shift is within 0.1 Å of that in a lower one with such a symmetry.", "known_errors": ["We have no measured energy for this sort of ending.", "The crystals' ionisation energies in HSE06, one-shot or self-consistent, against 9 from photoemission on oxides and GaN: 7% off on average (our mark is 10%), and 3 are too large in size; the changes between them are 71% off (mark 50%), and 24 of 27 go the right way. This missed our marks.", "A search with twice the effort, from another seed, found a lower form, by over 0.02 J/m², in 3 of 34 films with an ending or moved ions that keep their phase. The largest gain was 0.09 J/m², or 8% of their mean surface energy.", "The records give the forms so found, but a film with no such start may have missed as much.", "With hydrogen on the faces, the levels depend on which of several nearly tied arrangements is lowest. In 33 of our first 94 watered films with several forms, those within 0.1 eV of each other differed by over 0.5 eV in the vacuum's step, and by up to 1.9 eV, or 30% of an ionisation energy.", "In PBEsol, Quantum ESPRESSO's energies for each area differ from VASP's by 1.1% on average, in 82 of our bare films.", "On average over the 348 of our bare HfO2 films that had both, one-shot HSE06 differs from self-consistent HSE06 by 0.3% in the energy for each area, +0.05 eV (+0.6%) in the ionisation energy and +0.13 eV (+2.5%) in the gap.", "Another code, our DFT code, with its own PAW files, puts the polar, antipolar and tetragonal crystals' r²SCAN+rVV10 energies over the monoclinic's within 2.1 meV per cation of VASP's, and within 3.5%."], "doubts": ["Some of these results are doubtful; see the notes after them."], "thickness_at_the_crystal's_density_nm": 1.45, "r²SCAN+rVV10_phase": "Of the 81 bonds that its middle has as cut, it has broken 4, and it has made 4 new. As vectors they lie 0.35 Å from the crystal's. The coordination there is 6.9. That passes our marks, but it has left its polar phase: within 0.2 Å, with all its cations alike and apart from any hydrogen, it has the symmetry P-1, which forbids a polarisation along the crystal's. Of the compound's crystals that we calculated, each turned and strained to fit, the nearest to its middle is polar orthorhombic (Pca2₁), with the atoms a root-mean-square 0.38 Å off, and the next is monoclinic (P2₁/c), at 0.39 Å. That is no close fit.", "energies": {"about": "The film's energy over that of its crystal and the gases, for the area of its two faces, so it's their mean. The cell takes up 2 H2O, as free molecules at 0 K.", "excess_energy_J_per_m2": {"r²SCAN+rVV10": 1.257, "r²SCAN": 1.102, "PBEsol": 1.014, "LDA": 1.069, "one-shot HSE06": 1.103, "HSE06": 1.101, "spread_as_percent_of_the_main_value": 19}, "the_compound's_usual_phase": "monoclinic (P2₁/c)", "the_film's_energy_over_that_phase's_crystal_and_the_gases_meV_per_cation": {"r²SCAN+rVV10": 401.7, "r²SCAN": 374.7, "PBEsol": 348.0, "LDA": 352.2, "one-shot HSE06": 385.1, "HSE06": 385.0}, "its_own_crystal's_part_of_that_meV_per_cation": {"r²SCAN+rVV10": 44.8, "r²SCAN": 61.7, "PBEsol": 60.0, "LDA": 48.6, "one-shot HSE06": 71.9, "HSE06": 72.4}, "energy_of_the_change_from_the_bare_film_eV": {"for": "each pair of charges", "r²SCAN+rVV10": -2.528, "r²SCAN": -2.262, "PBEsol": -2.171, "LDA": -2.583, "one-shot HSE06": -1.881, "HSE06": -1.868, "methods_agree_on_the_sign": "yes"}}, "r²SCAN+rVV10_stress": {"about": "The film's stress beyond its crystal's, as the mean of its two faces. It's positive where a face would shrink, and x is along the cell's first axis.", "excess_stress_N_per_m": {"xx": 1.17, "yy": 6.03, "xy": -1.94}}, "r²SCAN+rVV10_polarisation": {"the_crystal's_bound_charge_by_formal_charges": "0.91 e on each face of the cell (40 μC/cm²), positive on the bottom", "opposite_charge_of_the_moved_ions_e": 2}, "levels_eV": {"the_top's_vacuum_over_the_bottom's": {"r²SCAN+rVV10": 0.0, "r²SCAN": 0.0, "PBEsol": 0.0, "LDA": 0.0, "HSE06": 0.0}, "about_the_edges": "Against the vacuum beside each face. The film's own edges are its last filled and first empty levels, wherever in the film they lie.", "the_film's_own_edges": {"r²SCAN+rVV10": {"top": {"ionisation_energy": 5.32, "electron_affinity": 1.42}, "bottom": {"ionisation_energy": 5.32, "electron_affinity": 1.42}, "gap": 3.9}, "one-shot HSE06": {"top": {"ionisation_energy": 6.02, "electron_affinity": 1.22}, "bottom": {"ionisation_energy": 6.02, "electron_affinity": 1.22}, "gap": 4.8}, "HSE06": {"top": {"ionisation_energy": 5.86, "electron_affinity": 1.25}, "bottom": {"ionisation_energy": 5.86, "electron_affinity": 1.25}, "gap": 4.61}}}, "r²SCAN+rVV10_structure": {"about": "Coordinations are Hoppe's effective ones, with their weighted bond lengths. An anion's charge is Bader's, with its hydrogens'. A face's anions are those down to 1.2 Å under its outer layer of cations.", "space_group_within_0.05_A": "P-1", "its_cut_leaves_two_like_faces": false, "the_crystal": {"coordination": 6.8, "bond_A": 2.131, "bader_charge_e": 2.66, "anions": ["4 O on 3 cations at 2.10 Å, -1.32 e", "4 O on 4 cations at 2.17 Å, -1.34 e"]}, "layers_of_cations_from_the_top": {"coordination": [5.2, 6.3, 6.9, 6.8, 6.8, 6.9, 6.2, 5.2], "bond_A": [2.071, 2.118, 2.154, 2.146, 2.146, 2.154, 2.118, 2.071], "bader_charge_e": [2.6, 2.65, 2.66, 2.66, 2.66, 2.66, 2.65, 2.6]}, "spacings_between_them_A": [1.689, 1.891, 1.695, 1.851, 1.695, 1.891, 1.69], "their_changes_from_the_crystal's_percent": [-6.9, 4.3, -6.5, 2.1, -6.5, 4.3, -6.8], "each_face's_anions_and_any_foreign_ones_inside": {"top": ["1 O on 2 cations at 2.09 Å, -1.34 e", "2 O on 3 cations at 2.12 Å, -1.31 e", "2 OH on 2 cations at 2.21 Å, -0.71 e"], "bottom": ["1 O on 2 cations at 2.09 Å, -1.34 e", "2 O on 3 cations at 2.12 Å, -1.31 e", "2 OH on 2 cations at 2.21 Å, -0.71 e"]}, "cell_A": [[5.015, 0.0, 0.0], [0.0, 7.258, 0.0], [0.0, 0.0, 28.8]], "fractional_positions": {"H": "0.1144 0.9525 0.7562; 0.1803 0.5347 0.7492; 0.8259 0.2277 0.2508; 0.8911 0.8096 0.2438", "O": "0.9209 0.9551 0.7558; 0.6213 0.4559 0.7296; 0.1251 0.6026 0.7222; 0.4917 0.9686 0.7189; 0.1127 0.2171 0.6944; 0.9429 0.8459 0.6604; 0.4776 0.7101 0.6589; 0.5689 0.2267 0.6554; 0.9290 0.4823 0.6326; 0.1161 0.1333 0.6022; 0.5644 0.9717 0.5967; 0.4608 0.4826 0.5942; 0.1139 0.7568 0.5708; 0.9018 0.4344 0.5416; 0.4561 0.2496 0.5322; 0.5665 0.7500 0.5301; 0.9013 0.0663 0.5222; 0.1043 0.6959 0.4777; 0.4391 0.0121 0.4699; 0.5494 0.5124 0.4678; 0.1036 0.3278 0.4584; 0.8917 0.0053 0.4292; 0.5447 0.2794 0.4057; 0.4411 0.7903 0.4033; 0.8895 0.6288 0.3978; 0.0766 0.2798 0.3674; 0.4368 0.5354 0.3445; 0.5278 0.0521 0.3411; 0.0626 0.9162 0.3395; 0.8930 0.5449 0.3056; 0.5140 0.7935 0.2810; 0.8802 0.1594 0.2778; 0.3837 0.3062 0.2703; 0.0846 0.8070 0.2442", "Hf": "0.7463 0.1969 0.7173; 0.7471 0.7344 0.7132; 0.2849 0.4521 0.6600; 0.2959 0.9841 0.6533; 0.7493 0.7045 0.5956; 0.7557 0.2468 0.5864; 0.2771 0.9843 0.5376; 0.2748 0.5212 0.5267; 0.7307 0.2408 0.4733; 0.7284 0.7778 0.4624; 0.2498 0.5152 0.4136; 0.2562 0.0575 0.4044; 0.7096 0.7781 0.3467; 0.7208 0.3099 0.3400; 0.2584 0.0277 0.2867; 0.2593 0.5652 0.2827"}}, "notes_on_the_results": {"doubts": ["This film has left the phase that it was cut from, so its values are those of what it became, and its energy for each area isn't that phase's surface energy. ", "The bare film that its change counts from is only metastable, 0.27 J/m² over one that has left the phase, in r²SCAN+rVV10."]}, "run_times": ["a crystal's r²SCAN+rVV10 relaxation in VASP, with steps from PET-MAD, 6 runs (12 atoms): 264 to 519 s each on 8 vCPUs (AMD EPYC).", "a search of the faces with the learned potential PET-MAD, 5 runs (48 to 54 atoms): 256 to 1,082 s each on 16 vCPUs (AMD EPYC, Intel Xeon).", "a film's r²SCAN+rVV10 relaxation in VASP, with steps from PET-MAD, 12 runs (48 to 54 atoms): 405 to 2,216 s each on 16 vCPUs (AMD EPYC, Intel Xeon).", "relaxations with the learned potential PET-MAD, 6 runs (48 to 54 atoms): 54 to 105 s each on 8 vCPUs (AMD EPYC, Intel Xeon).", "a film's single points in VASP, in r²SCAN+rVV10, r²SCAN, PBEsol and the LDA, with Bader's charges by critic2, 2 runs (48 to 54 atoms): 699 to 733 s each on 16 vCPUs (AMD EPYC).", "a film's one-shot HSE06 single point in VASP, after one in r²SCAN+rVV10, 2 runs (48 to 54 atoms): 461 to 693 s each on 16 vCPUs (AMD EPYC, Intel Xeon).", "a film's HSE06 single point in VASP, after one in r²SCAN+rVV10, 2 runs (48 to 54 atoms): 3,034 to 5,189 s each on 32 vCPUs (AMD EPYC, Intel Xeon).", "a crystal's single points in VASP, in r²SCAN+rVV10, r²SCAN, PBEsol and the LDA, with Bader's charges by critic2, 2 runs (12 atoms): 183 to 257 s each on 8 vCPUs (AMD EPYC).", "a crystal's one-shot HSE06 single point in VASP, after one in r²SCAN+rVV10, 3 runs (12 atoms): 124 to 227 s each on 8 vCPUs (AMD EPYC).", "a crystal's HSE06 single point in VASP, after one in r²SCAN+rVV10, 3 runs (12 atoms): 583 to 751 s each on 32 vCPUs (AMD EPYC).", "a crystal's r²SCAN+rVV10 relaxation in VASP, with steps from PET-MAD, 3 runs (12 to 24 atoms): 415 to 482 s each on 16 vCPUs (AMD EPYC).", "a crystal's single points in VASP, in r²SCAN+rVV10, r²SCAN, PBEsol and the LDA, with Bader's charges by critic2 (12 atoms): 176 s on 16 vCPUs (AMD EPYC).", "a molecule's r²SCAN+rVV10 relaxation in VASP, and its single points in the other functionals (3 atoms): 457 s on 16 vCPUs (AMD EPYC)."]}